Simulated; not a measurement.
{"formula": "Fe4Pt", "space_group": "I4/m", "property": "plasma frequency and Fermi velocity", "method": {"name": "r²SCAN", "program": "The DFT code and BoltzTraP2 26.3.1", "known_error": "In our tests on 28 metals, its plasma frequencies missed the measured ones by 13% in the median and were mostly too high, most of all in the magnets Fe and FeSn, at 1.7 and 2.6 times the measured."}, "notes": ["BoltzTraP2 interpolated the bands from 527 irreducible k-points. The sums over the Fermi surface are at 300 K, without spin–orbit coupling. The plasma frequency is Drude's, unscreened. All electrons are taken to have one mean free path λ, which isn't calculated. Correlations that make electrons heavier are left out.", "These are the figures of the magnetic order that is given, and can change much with that order.", "The remaining notes are on the crystal's structure and ground state.", "r²SCAN puts the magnetic metals Cr, Fe and Co too low in energy beside many of their compounds, so one that has been made can seem unstable, most of all where that element is among its competing phases.", "r²SCAN can give a metal moments that are too large, or that the real one lacks, and can choose the wrong order."], "structure": {"cell": {"a": 6.597, "c": 2.901}, "sites": [["Fe", "8h", 0.1899, 0.3944, 0], ["Pt", "2a", 0, 0, 0]], "relaxed_in": "r²SCAN", "starting_structure": "a calculated one from the Alexandria database"}, "values": {"plasma_frequency_eV": 5.82, "rms_fermi_velocity_1e5_m_per_s": 5.55, "resistivity_times_mean_free_path_1e-16_ohm_m2": 10.2, "lowest_plasma_frequency_eV": 5.45, "highest_plasma_frequency_eV": 5.99, "resistivity_times_mean_free_path_along_best_axis_1e-16_ohm_m2": 10.1, "resistivity_times_mean_free_path_along_worst_axis_1e-16_ohm_m2": 10.4, "spin_polarisation_of_current_percent": 54}, "ground_state": {"method": "r²SCAN", "program": "dft", "energy_above_hull_meV_per_atom": 5, "magnetic_order": "ferromagnetic"}, "notes_on_the_results": {"notes": ["The plasma frequency is 5.99 eV in the ab plane and 5.45 along c, with a root mean square of 5.82.", "The resistivity times λ is 10.1 × 10⁻¹⁶ Ω m² in the ab plane and 10.4 along c, with a harmonic mean of 10.2.", "The mean plasma frequency is 5.10 eV for the majority spin and 2.79 eV for the minority spin, which add in squares. In these sums the two spins have 0.12 and 0.41 states per eV and atom, with root-mean-square velocities of 10.3 and 3.02 × 10⁵ m/s. With one relaxation time, the current's spin polarisation is 54%, in favour of the majority spin."]}, "run_times": {"this_property": ["r²SCAN single point with band energies, 3 runs (5 atoms, 1,536 k-points, spin-polarised): from 9 s (bands at 181 k-points) to 13 s (bands at 527 k-points) on 16 vCPUs (AMD EPYC), summing to 34 s.", "BoltzTraP2, band interpolation and Boltzmann transport, 2 runs (5 atoms, 10 bands): 17 s (527 irreducible k-points) and 18 s (181 irreducible k-points) on 4 vCPUs (Intel Xeon).", "Together these used 11 vCPU-minutes."]}}